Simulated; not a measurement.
{"title": "the first reaction of ClF₃ near the Si–Si dimer bond of (*Si)₂(*SiCl)SiCl, on Si(100)-(2×1), with one Cl on each dimer atom", "sort": "an etchant's first reaction at a bond", "process": "chemical etching, by neutral molecules or atoms in a vacuum, with no ions, light or solvent", "equation": "the surface + ClF₃(g) → ClF (near the surface, with no covalent bond to it) + F (held as an anion, with a Bader charge of -0.4, near the surface but with no covalent bond to it) + F (on the site's own Si49), with the surface's Si41–Si49 parted", "notation": "A star marks an atom that is bound to the rest of the solid, a dot a dangling bond, and (g) one molecule or atom in the gas.", "surface": "Si(100)-(2×1), with one Cl on each dimer atom.", "molecules": ["ClF₃, chlorine trifluoride"], "method": {"slab": "The slab was cut from the bulk crystal, with 7 atomic layers and an H-capped back. The lowest 2 layers and their H are held. For this record DFT relaxed all but the 32 held atoms of the slab's 80 (Si₅₆H₁₆Cl₈), in a periodic cell of 10.87 by 10.87 Å at 90° (1.18 nm²) that is 27.5 Å high. The cell's sides and the held atoms' places were set beforehand, with our DFT code, another plane-wave PAW code.", "dft": "Plane-wave PAW DFT in VASP 6.6.1, with a cutoff of 500 eV, a 2×2 mesh of k-points shifted from Γ by 0.5 and 0.5 of a step, Gaussian smearing of 0.01 eV and a dipole correction. Each gas is one molecule in a box, at the same cutoff. The PAW datasets are VASP's Cl_h, F_GW_new, H_GW and Si, whose projectors are applied in real space on slabs. Structures were converged on r²SCAN+rVV10's own forces, to 0.03 eV/Å unless a doubt says otherwise, by our optimiser, in which a learned potential only chooses the next point. Each energy is then a single point from a fresh start, with its total moment held at a whole number. Where a closed shell on a slab had orbitals that polarise easily, or a narrow gap, a start with opposed moments was tried too, and a triplet if that won, if the gap was narrow or, in r²SCAN+rVV10, if one atom had filled and empty levels close together. A molecule with a small gap was tried at other total moments. Other methods began from r²SCAN+rVV10's moments, and on a slab kept an open shell's total. The lowest state is given, and that search can miss a lower one. The values in HSE06-D3(BJ), rev-vdW-DF2 and RPBE are such single points on r²SCAN+rVV10's structures, and not those methods' own minima or saddles. RPBE has no dispersion term, so can put a state that dispersion binds, as it does a large adsorbed molecule, far too high. Short launches in RPBE start each run, seed its spins, and print the charges of r²SCAN+rVV10's orbitals, which they then hold still. Their energies and forces, of which VASP can warn, aren't used. HSE06's exact exchange is on VASP's coarser grid (PRECFOCK = Fast), which by an estimate puts about 1% of such cases off by 0.02 to 0.05 eV, or over 10% of a small value.", "search": "Paths were searched with the potential PET-MAD (PET-MAD-S 1.6, learned from r²SCAN without spin), with D3(BJ) added. From 6 choices of reacting atoms it relaxed 99 poses with the bonds half made, tried to climb from 12 of them to saddles, and drove the bonds from 10 other starts, and found 10 paths, repeats included. The choices were of these sorts: end on; side on. 4 of the lowest paths were then tried in DFT. The record gives one that runs downhill from the gas if there is one, and otherwise the lowest, preferring those without side reactions. Each saddle has a negative curvature in DFT, and was followed down on both sides. A lower path, or another reaction altogether, may exist. Any barrier between the gas and the path's start wasn't searched for in DFT. Beside those counts, a second search from 29 new starts, with another learned potential, offered DFT no further path. Paths that begin after some other reaction were refused.", "clusters": "A value “on a cluster” is the slab's in HSE06-D3(BJ), plus the named method's less HSE06-D3(BJ)'s on H16Cl3F3Si12, which is cut from each structure around the reacting atoms, with H on its 16 cut bonds. A gas is its own cluster. Those runs are PySCF's, all-electron and scalar-relativistic (X2C), with density fitting and no counterpoise correction. The functionals are in x2c-TZVPPall with added diffuse functions, and the VV10 and rVV10 terms are evaluated on densities that were converged without them. Whatever the cluster leaves out, such as most of a molecule's binding by dispersion, stays the hybrid's. As a test of the cut, the change from r²SCAN+rVV10 to HSE06-D3(BJ) in the barrier differs by 0.03 eV between cluster and slab, or 10% of that value. In six steps of deposition, ωB97M-V's values on a cluster lay a mean 0.07 eV (6%) from its values on the whole slab in our DFT code, mostly binding more, and 0.19 eV (25%) for one adsorption.", "zero_point_terms": "They are harmonic, from the vibrations of 12 atoms at and around the reacting bonds, with all the others held. DFT's are from central differences of 0.03 Å, which soften the turning of an X–H, so that a free H₂'s or HF's reads up to about 200i cm⁻¹. "}, "known_errors": ["Where 17 saddles from the same search were set against experiments, mostly for small molecules on silicon and metals, r²SCAN+rVV10's energy from the gas was off by 0.38 eV on average (70% of their mean size), and too low in 16. Against seven measured activation energies of eliminations from silanes, halodisilanes and germanes in the gas, r²SCAN+rVV10 with zero-point terms was off by 0.18 eV on average (8%), and missed our mark on the changes between like reactions (0.28 eV off, or about 100% of their mean size). On those molecules ωB97M-V (7%) and CCSD(T) (5%) met our marks. The highest step of one atom's removal didn't predict the measured activation energies of eight whole etches of Si and SiO₂, and missed our mark. Three of those, all by halogens or their atoms, had a stage for which no path to a stable product was found, and the other five were off by 0.8 eV on average (about 80%). These checks, and any counts of repeated searches, are from calculations in our DFT code, another code. The quickest 26 of 28 steps that were searched afresh in both codes had the same sort of outcome, though in one a search found only a part of the path. Their r²SCAN+rVV10 barriers and other energies differed by a mean 0.018 eV (under 2%), and by at most 0.05 eV but for two reaction energies (0.13 and 0.28 eV), whose searches probably found different products. The other 2 weren't compared.", "In a random 44 steps with a whole barrier, a harder search from another seed moved that by a mean 0.04 eV (3%), and lowered no highest saddle by over 0.05 eV, but in two it found only a barrier 0.3 or 0.5 eV (5 or 48%) higher. Of eight with a partial or stray path, it lowered one by 1.05 eV (75% of those barriers' mean). Of 11 with no barrier, it gave a saddle in one. ", "Energies are electronic ones, extrapolated to no smearing, with no zero-point, thermal or entropy terms and no spin–orbit coupling. They hold for this slab and coverage, and the slab's size wasn't varied for this case.", "Only this bond was searched, so the etchant may react more easily at another. "], "doubts": ["Some of these results are doubtful; see the notes after them."], "reacting_bonds": {"mechanism_searched": "A search for the cleavage of just this bond found no path from the whole etchant and surface. So this one asked only for one Cl–F bond's parting beside it, and the equation tells what followed.", "how_the_search_began": "side on", "bonds_to_break": ["F82–Cl81"], "pairs_that_the_search_drew_together": ["Si49–F82", "Si52–Cl81"], "bonds_free_to_break_or_stay": ["Si49–Si52"]}, "outcome": "One saddle was found on the path.", "values": [{"quantity": "barrier", "definition": "The energy of the saddle less that of the path's start.", "eV": {"r²SCAN+rVV10": 0.27, "HSE06-D3(BJ)": 0.4, "rev-vdW-DF2": 0.16, "RPBE": 0.24, "ωB97M-V on a cluster": 0.53}, "agreement": "The slab's 3 methods with dispersion span 0.24 eV, or 89% of r²SCAN+rVV10's value.", "zero_point_term_to_add_eV": {"r²SCAN+rVV10": -0.04}}, {"quantity": "saddle's energy from the gas", "definition": "The energy of the saddle less that of the reactants apart. It's negative where the saddle lies below the gas's level.", "eV": {"r²SCAN+rVV10": -0.03, "HSE06-D3(BJ)": 0.34, "rev-vdW-DF2": -0.15, "RPBE": 0.77, "ωB97M-V on a cluster": 0.48}, "agreement": "The slab's 3 methods with dispersion disagree on the sign, and span 0.49 eV.", "zero_point_term_to_add_eV": {"r²SCAN+rVV10": -0.02}}, {"quantity": "reverse barrier", "definition": "The energy of the saddle less that of the path's end.", "eV": {"r²SCAN+rVV10": 0.81, "HSE06-D3(BJ)": 1.06, "rev-vdW-DF2": 0.46, "RPBE": 0.76, "ωB97M-V on a cluster": null}, "agreement": "The slab's 3 methods with dispersion span 0.60 eV, or 74% of r²SCAN+rVV10's value.", "zero_point_term_to_add_eV": {"r²SCAN+rVV10": 0.01}}, {"quantity": "largest rise", "definition": "Each method's own largest rise from one state to a later one, between the reactants and the products, among the states that it calculated. In r²SCAN+rVV10 it's from the path's start to the saddle.", "eV": {"r²SCAN+rVV10": 0.27, "HSE06-D3(BJ)": 0.4, "rev-vdW-DF2": 0.16, "RPBE": 0.77, "ωB97M-V on a cluster": 0.53}, "agreement": "The slab's 3 methods with dispersion span 0.24 eV, or 89% of r²SCAN+rVV10's value.", "zero_point_term_to_add_eV": {"r²SCAN+rVV10": -0.04}}, {"quantity": "adsorption energy", "definition": "The energy of the path's start less that of the reactants apart. It's negative where the gas binds, before it reacts. Only places near the reacting sites were searched.", "eV": {"r²SCAN+rVV10": -0.29, "HSE06-D3(BJ)": -0.06, "rev-vdW-DF2": -0.31, "RPBE": 0.54, "ωB97M-V on a cluster": -0.05}, "agreement": "The slab's 3 methods with dispersion agree on the sign, and span 0.25 eV, or 86% of r²SCAN+rVV10's value. RPBE, without dispersion, has the opposite sign to r²SCAN+rVV10.", "zero_point_term_to_add_eV": {"r²SCAN+rVV10": 0.01}}, {"quantity": "reaction energy", "definition": "The energy of the path's end less that of the reactants apart. It's negative where the step releases energy. The product is the minimum in which this path ends, and may not be the lowest.", "eV": {"r²SCAN+rVV10": -0.84, "HSE06-D3(BJ)": -0.72, "rev-vdW-DF2": -0.61, "RPBE": 0.02, "ωB97M-V on a cluster": null}, "agreement": "The slab's 3 methods with dispersion agree on the sign, and span 0.23 eV, or 27% of r²SCAN+rVV10's value.", "zero_point_term_to_add_eV": {"r²SCAN+rVV10": -0.04}}], "rate_constants": {"about": "log₁₀ of rates in s⁻¹ over one saddle at one site, by harmonic transition-state theory. Each takes its method's energies, and r²SCAN+rVV10's quantum vibrations of the atoms that the zero-point terms cover, with those under 50 cm⁻¹ raised to that. The spread is that of the methods with dispersion. It isn't the whole error, since tunnelling, other paths, anharmonic motion and the other atoms' entropy are left out. None is given where a barrier is too low for the theory, or from a molecule that the method binds by under 3kT. They haven't been checked against measurements, and aren't rates of growth or etching.", "tables": [{"of": "From the gas over the saddle. It's for a free site and an ideal gas at 1 Torr, and holds while adsorbed molecules mostly desorb again. None is given where they would mostly fill the site.", "rates": [{"celsius": 25, "log10_per_second": {"r²SCAN+rVV10": 1.3, "HSE06-D3(BJ)": -4.9, "rev-vdW-DF2": 3.3, "RPBE": -12.3, "ωB97M-V on a cluster": -7.3}, "spread_in_decades": 10.6}, {"celsius": 250, "log10_per_second": {"r²SCAN+rVV10": 1.4, "HSE06-D3(BJ)": -2.1, "rev-vdW-DF2": 2.6, "RPBE": -6.3, "ωB97M-V on a cluster": -3.5}, "spread_in_decades": 6.1}, {"celsius": 600, "log10_per_second": {"r²SCAN+rVV10": 1.7, "HSE06-D3(BJ)": -0.5, "rev-vdW-DF2": 2.4, "RPBE": -3.0, "ωB97M-V on a cluster": -1.3}, "spread_in_decades": 3.7}]}, {"of": "From the path's start over the saddle. The molecule can desorb instead, so this doesn't rank gases by how readily they react.", "rates": [{"celsius": 25, "log10_per_second": {"r²SCAN+rVV10": 8.6, "HSE06-D3(BJ)": null, "rev-vdW-DF2": 10.4, "RPBE": null, "ωB97M-V on a cluster": null}}, {"celsius": 250, "log10_per_second": {"r²SCAN+rVV10": 10.4, "HSE06-D3(BJ)": null, "rev-vdW-DF2": 11.5, "RPBE": null, "ωB97M-V on a cluster": null}}, {"celsius": 600, "log10_per_second": {"r²SCAN+rVV10": 11.4, "HSE06-D3(BJ)": null, "rev-vdW-DF2": 12.0, "RPBE": null, "ωB97M-V on a cluster": null}}]}, {"of": "Backwards from the path's end over the saddle.", "rates": [{"celsius": 25, "log10_per_second": {"r²SCAN+rVV10": -2.9, "HSE06-D3(BJ)": -7.1, "rev-vdW-DF2": 3.0, "RPBE": -2.0}, "spread_in_decades": 10.1}, {"celsius": 250, "log10_per_second": {"r²SCAN+rVV10": 3.0, "HSE06-D3(BJ)": 0.6, "rev-vdW-DF2": 6.3, "RPBE": 3.5}, "spread_in_decades": 5.7}, {"celsius": 600, "log10_per_second": {"r²SCAN+rVV10": 6.1, "HSE06-D3(BJ)": 4.6, "rev-vdW-DF2": 8.1, "RPBE": 6.4}, "spread_in_decades": 3.5}]}]}, "notes": ["ωB97M-V on a cluster gave no energy for the path's end. A closed shell or a doublet on the cluster can't stand for the slab's spin."], "states": {"about": "All of these are r²SCAN+rVV10's, unless a key names another method. An atom's number is its place in the cell, and a bonded neighbour is any atom within about 1.3 times the sum of the covalent radii, which at a saddle can be a mere contact. Energies count from the surface before the step, with any arriving gas far away. An imaginary wavenumber is from DFT's curvature along a direction that the optimiser's model gave, so its size is roughly a lower limit. An atom's moment is that within its Voronoi cell. A slab's gap and edges are those of the whole thin slab at its k-points, surface states and underside included, so they aren't the material's own. Those points omit Γ, so they can overstate even the slab's gap, and serve only to compare states. Where a molecule has no bound empty level, its LUMO is a state of its box. The dipole is the whole cell's, and is positive where its positive end is on top. Bader's charges are left out where their basins were doubtful, and on a slab with covalent bonds between like atoms, where their signs can mislead. Hirshfeld's are on another scale, and are usually several times smaller. ", "in_order": [{"state": "the surface before the step", "is": "a minimum", "lengths_Å": {"Si49–Si52": 2.42}, "bonded_neighbours_Å": {"Si49": "Cl73 2.06, Si41 2.35, Si48 2.35, Si52 2.42", "Si52": "Cl76 2.06, Si44 2.35, Si43 2.35, Si49 2.42"}, "hirshfeld_charges_e": {"Si49": 0.1, "Si52": 0.1}, "gap_eV": {"r²SCAN+rVV10": 1.51, "HSE06-D3(BJ)": 1.95}, "band_edges_from_the_vacuum_eV": {"r²SCAN+rVV10": {"highest_filled": -6.21, "lowest_empty": -4.71}, "HSE06-D3(BJ)": {"highest_filled": -6.55, "lowest_empty": -4.6}}, "dipole_e_Å": -0.65}, {"state": "the arriving gas", "is": "a molecule of ClF₃", "lengths_Å": {"F82–Cl81": 1.72}, "bonded_neighbours_Å": {"Cl81": "F83 1.61, F82 1.72, F84 1.72", "F82": "Cl81 1.72"}, "hirshfeld_charges_e": {"Cl81": 0.46, "F82": -0.2}, "homo_lumo_gap_eV": {"r²SCAN+rVV10": 3.45, "HSE06-D3(BJ)": 5.15}}, {"state": "the path's start", "is": "a minimum", "energy_eV": -0.29, "lengths_Å": {"F82–Cl81": 1.83, "Si49–F82": 2.92, "Si52–Cl81": 3.77, "Si49–Si52": 2.43}, "bonded_neighbours_Å": {"Si49": "Cl73 2.06, Si41 2.35, Si48 2.36, Si52 2.43", "Si52": "Cl76 2.10, Si44 2.35, Si43 2.36, Si49 2.43", "Cl81": "F83 1.63, F84 1.70, F82 1.83", "F82": "Cl81 1.83"}, "hirshfeld_charges_e": {"Si49": 0.1, "Si52": 0.1, "Cl81": 0.43, "F82": -0.19}, "gap_eV": {"r²SCAN+rVV10": 1.25, "HSE06-D3(BJ)": 1.94}, "dipole_e_Å": -0.68}, {"state": "the saddle", "is": "a saddle", "energy_eV": -0.03, "lengths_Å": {"F82–Cl81": 2.06, "Si49–F82": 1.97, "Si52–Cl81": 3.68, "Si49–Si52": 2.45}, "bonded_neighbours_Å": {"Si49": "F82 1.97, Cl73 2.09, Si48 2.37, Si41 2.43, Si52 2.45", "Si52": "Cl76 2.13, Si44 2.34, Si43 2.36, Si49 2.45", "Cl81": "F84 1.66, F83 1.68, F82 2.06", "F82": "Si49 1.97, Cl81 2.06"}, "hirshfeld_charges_e": {"Si49": 0.12, "Si52": 0.09, "Cl81": 0.43, "F82": -0.18}, "gap_eV": {"r²SCAN+rVV10": 0.49, "HSE06-D3(BJ)": 0.92}, "dipole_e_Å": -0.51}, {"state": "the path's end", "is": "a minimum", "energy_eV": -0.84, "lengths_Å": {"F82–Cl81": 2.54, "Si49–F82": 1.64, "Si52–Cl81": 5.11, "Si49–Si52": 2.41}, "bonded_neighbours_Å": {"Si49": "F82 1.64, Cl73 2.06, Si48 2.37, Si52 2.41", "Si52": "Cl76 2.06, Si44 2.34, Si43 2.37, Si49 2.41", "Cl81": "F84 1.61", "F82": "Si49 1.64"}, "hirshfeld_charges_e": {"Si49": 0.21, "Si52": 0.1, "Cl81": 0.28, "F82": -0.18}, "moments_muB": {"cell": 2.0, "F83": 0.57, "Si41": 0.5, "Cl81": 0.4}, "gap_eV": {"r²SCAN+rVV10": 0.38, "HSE06-D3(BJ)": 1.01}, "dipole_e_Å": -0.75, "other_bonds_since_the_reactants": "Si41–Si49 and Cl81–F83 parted"}]}, "structures": {"about": "Positions in Å of the reacting groups and the atoms that hold them, with the vacuum along +z. The minima and saddles are r²SCAN+rVV10's. The slab is periodic in its plane, so two bonded atoms may be printed a cell apart.", "the path's start": "Si41 4.15 6.74 13.70; Si43 4.00 1.42 13.78; Si44 6.74 4.16 13.69; Si48 1.42 4.00 13.77; Si49 3.23 4.98 14.95; Si52 4.95 3.26 14.92; Cl73 2.74 5.72 16.81; Cl76 5.79 2.81 16.79; Cl81 3.56 2.66 18.37; F82 2.76 2.70 16.73; F83 2.08 2.57 19.05; F84 4.28 2.62 19.91", "the saddle": "Si41 4.10 6.65 13.74; Si43 4.01 1.44 13.74; Si44 6.79 4.17 13.68; Si48 1.40 4.02 13.75; Si49 3.15 4.88 15.11; Si52 4.98 3.27 14.86; Cl73 2.65 6.16 16.67; Cl76 5.68 2.69 16.78; Cl81 3.54 3.12 18.25; F82 2.73 3.43 16.37; F83 2.11 3.44 19.06; F84 4.32 2.83 19.69", "the path's end": "Si41 4.19 6.77 13.66; Si43 4.01 1.43 13.76; Si44 6.75 4.17 13.71; Si48 1.41 4.00 13.75; Si49 3.04 4.47 15.40; Si52 5.03 3.20 14.97; Cl73 2.85 6.24 16.44; Cl76 5.71 2.58 16.81; Cl81 2.03 3.94 19.04; F82 2.60 3.44 16.61; F83 0.52 5.29 18.50; F84 1.75 4.25 20.60"}, "notes_on_the_results": {"doubts": ["By the path's end, Si41–Si49 and Cl81–F83 parted too. The search didn't ask for that, and the energies include it.", "A lower electronic state turned up at the path's end, and was relaxed there. The path itself was followed in a higher one.", "The total spin changes between the saddle and the path's end. The crossing between the spin states wasn't calculated, and may lie higher or slow the step."]}, "run_times": ["search for the step's paths with the learned potential PET-MAD and D3(BJ), 2 runs (84 atoms): 671 to 4,281 s each on 16 vCPUs (AMD EPYC).", "starts for a second search with the learned potential PET-MAD and D3(BJ), 2 runs (84 atoms): 186 to 230 s each on 8 vCPUs (AMD EPYC).", "searches for saddles and their ends with a learned potential, and not DFT, 2 runs (84 atoms): 46 to 56 s each on one shared H100.", "search for the lowest product with the learned potential PET-MAD and D3(BJ) (84 atoms): 361 s on 16 vCPUs (AMD EPYC).", "single points of a molecule or a capped cluster in HSE06-D3(BJ), ωB97M-V, r²SCAN+rVV10, in a triple-zeta basis, in PySCF (30 atoms): 314 s on 16 vCPUs (AMD EPYC).", "single points of a molecule or a capped cluster in HSE06-D3(BJ), ωB97M-V, r²SCAN+rVV10, in a triple-zeta basis, in PySCF (4 atoms): 24 s on 8 vCPUs (AMD EPYC).", "single points of a molecule or a capped cluster in HSE06-D3(BJ), ωB97M-V, r²SCAN+rVV10, in a triple-zeta basis, in PySCF, 2 runs (34 atoms): 348 to 397 s each on 32 vCPUs (AMD EPYC).", "search for open lines to the bond with the learned potential PET-MAD and D3(BJ) (84 atoms): 531 s on 16 vCPUs (AMD EPYC).", "search for an intact product with the learned potential PET-MAD and D3(BJ) (84 atoms): 308 s on 16 vCPUs (AMD EPYC)."]}